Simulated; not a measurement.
{"formula": "KAcCr2O8", "space_group": "P-3m1", "property": "effective masses", "method": {"name": "r²SCAN without spin–orbit coupling or phonons, as the bare bands' conductivity masses, averaged over each edge's carriers at 300 K", "program": "The DFT code and BoltzTraP2 26.3.1"}, "notes": ["A carrier's mass is the harmonic mean over directions.", "The distance to the next band is the least at one k-point, among the states within 0.1 eV of the edge.", "Spin–orbit coupling on its heavy atoms can change the masses markedly.", "The remaining notes are on the crystal's structure and ground state.", "In a chromate or an alkali metal's vanadate, the gap in r²SCAN can be too wide, as four were by 15 to 23% in our tests."], "caution": "Some of these results are doubtful; see the notes after them.", "values": {"electron_mass_mₑ": 3.9, "electron_masses_by_direction_mₑ": {"in the ab plane": 2.8, "along c": 22}, "electron_density_of_states_mass_mₑ": 8.3, "effective_density_of_conduction_states_at_300_K_per_cm3": 6e+20, "conduction_bottom_at": "Γ", "distance_to_the_next_conduction_band_eV": 0.0, "hole_mass_mₑ": 4.6, "hole_masses_by_direction_mₑ": {"in the ab plane": 3.3, "along c": 19}, "hole_density_of_states_mass_mₑ": 12, "effective_density_of_valence_states_at_300_K_per_cm3": 1.1e+21, "valence_top_at": "Γ", "distance_to_the_next_valence_band_eV": 0.01}, "structure": {"cell": {"a": 5.882, "c": 7.774}, "sites": [["K", "1a", 0, 0, 0], ["Cr", "2d", "1/3", "2/3", 0.2146], ["Ac", "1b", 0, 0, 0.5], ["O", "2d", "1/3", "2/3", 0.0099], ["O", "6i", 0.1801, 0.8199, 0.2863]], "relaxed_in": "r²SCAN", "starting_structure": "a calculated one from the Alexandria database"}, "ground_state": {"method": "r²SCAN", "program": "dft", "energy_above_hull_meV_per_atom": 30, "magnetic_order": "none"}, "notes_on_the_results": {"notes": ["Two bands meet at the conduction bottom, to within 5 meV."], "on_the_method": {"known_error": "We have no test on bands as narrow as its electrons' and holes', whose masses depend strongly on the functional, and whose real carriers often hop as small polarons."}}, "run_times": {"this_property": ["r²SCAN single point with band energies, 2 runs (12 atoms, 48 k-points): 9 s (bands at 1 k-point) and 21 s (bands at 38 k-points) on 4 vCPUs (Intel Xeon).", "r²SCAN single point with band energies, 4 runs (12 atoms, 48 k-points): from 16 s (bands at 216 k-points) to 28 s (bands at 320 k-points) on 16 vCPUs (Intel Xeon), summing to 82 s.", "BoltzTraP2, band interpolation and Boltzmann transport (12 atoms, 10 bands, 482 irreducible k-points): 7 s on 4 vCPUs (AMD EPYC).", "Together these used 24 vCPU-minutes."]}}